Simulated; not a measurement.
{"case": "In in place of Si at the interface of SiO₂ on Si(110), graded model", "method": "The results below are calculated by density functional theory, and not measured. Each follows the name of its functional. The learned potential PET-MAD relaxed 287 starting structures. From its lowest, undistorted sites and displacements of the best, r²SCAN in our DFT code (PAW, 500 eV, Gaussian smearing of 0.1 eV) relaxed 37 to 0.02 eV/Å on a shifted 3×3 k-mesh, and gave the listed sites' values on 6×5. The slab has a dipole correction. Its two ends are held, at the distance that PET-MAD's relaxation or else the clean cell gave, unless r²SCAN's stress across it was over 0.3 GPa and so reset that. HSE06, also in our DFT code, ran on the whole cell at r²SCAN's structures. Its value is its difference from r²SCAN on 3×3, added to r²SCAN's. Taking that on 2×2 instead moves the energies and shifts that are given by up to 0.02 eV. For the lower density, only each region's lowest site, and any undistorted rival of a distorted one, were relaxed again by r²SCAN in a wider cell, with spin where they had it and values on 3×3. The meshes leave a change of under about 0.03 eV between the densities unresolved. A site has spin only where a moment is given. Nothing has spin–orbit coupling.", "check_against_measurements": "This method failed its check against measurements: at Si/SiO₂, r²SCAN missed six segregation energies from silicon's interior by 0.46 eV (root mean square), binding all five donors and acceptors 0.4 to 0.5 eV too weakly, and HSE06 did no better. Four energies that involve the oxide's interior put the dopant 2.5 to 4.6 eV too high there, and five potential steps missed measured changes in the band offset, mostly at unknown densities of dopant, by 1.06 eV, against 0.64 eV for guessing no change. No measurement tested the offsets themselves, which site is lowest, or any interface but SiO₂ on Si and on SiC.", "numerical_checks": "In 13 cases at insulators, r²SCAN single points in VASP came within 0.06 eV of our DFT code's for one segregation energy each and any shift, and a finer k-mesh moved those by up to 0.03 eV. A longer search found one lower site for that energy, of N by 0.18 eV, and a form of Se in Si that only a dense sheet can take.", "limits": "This is one ordered interface at 0 K, with one dopant atom in each cell. It has no steps, dislocations, vacancies, clusters or second phases, which can dominate a real sample, and nothing tests whether so much of the dopant would dissolve.", "interface": "Calculated figures here are r²SCAN's, unless another method is named. The slab has 30 Å of Si(110), at r²SCAN's lattice constant (a = 5.444 Å), under 16 Å of SiO₂. The oxide is one small network of SiO₄ tetrahedra, of about 2.3 g/cm³ on average, which stands in for the glass but repeats with the cell. The middle of its widest cage is about 2.9 Å from the nearest atom. No bond dangles, and hydrogen closes both outer faces. The cell has six Si atoms that bond both to O and to the semiconductor, with which they are counted. They lie over 1.9 Å of height, and of them four have one O neighbour and two have three O neighbours. Three O atoms each bridge two of them. It is from 176 networks that were annealed by switching bonds under a model of springs. Of the denser ones with this bonding, the learned potential PET-MAD picked and annealed four of low energy, and r²SCAN's energies chose among those. A real interface has many local structures, and this is only one. It was relaxed in r²SCAN with its top free, and its outer atoms at both ends are held from then on. Two dozen coolings of 3 ps with PET-MAD, which began at 700 to 1900 K, all returned to it.", "definitions": "The segregation energy is that of the cell with In on the lowest site found at the interface, less that with it on the lowest found in one side's interior, both in place of Si. It is negative where the dopant prefers the interface, which reaches from about 4.1 Å under the boundary to 3.4 Å over it. The boundary is the height at which Si, below, meets SiO₂. The energies in sites count from that lowest site at the interface. Every cell is neutral and has one dopant, so in an interior too the dopants form a sheet. Its carriers can pass to the other side, 1 to 2 nm away, so that reference isn't a bulk crystal's at a set Fermi level. The shift, or potential step, is the rise that the dopant gives to the bands of SiO₂ against those of Si, from the electrostatic potential at each side's deep atoms. In was also tried in place of O or as an interstitial, with DFT only where the potential put that near the lowest. Sites that replace different atoms are compared at the chemical potentials that the crystals Si and SiO₂ set, which is the oxygen-poor limit, with silica or germania in the quartz form.", "warnings": ["Some of these results are doubtful; see the notes after them."], "dopant_density_in_1e14_per_cm2": 1.59, "segregation_energy_eV": {"from the interior of Si": {"r2SCAN": -0.38, "HSE06": -0.4}, "from the interior of SiO₂": {"r2SCAN": null, "HSE06": null}}, "potential_step_eV": {"r2SCAN": 0.19, "HSE06": 0.13}, "lowest_site_at_the_interface": {"relaxed_in": "r2SCAN", "place": "the second atomic layer of Si", "sort": "in place of Si", "height_over_the_boundary_A": -3.0, "neighbours": "4 Si at 2.57 to 2.60 Å", "replaces_atom": 11}, "partition_energy_eV": {"inside SiO₂ less inside Si": {"r2SCAN": null, "HSE06": null}}, "at_a_lower_density_in_r2SCAN": {"dopant_density_in_1e14_per_cm2": 0.8, "segregation_energy_eV": {"from the interior of Si": -0.41, "from the interior of SiO₂": null}, "potential_step_eV": 0.1, "neighbours_at_the_interface": "4 Si at 2.56 to 2.58 Å"}, "sites": [{"relaxed_in": "r2SCAN", "place": "the interior of Si", "sort": "in place of Si", "height_over_the_boundary_A": -14.7, "neighbours": "4 Si at 2.53 to 2.56 Å", "replaces_atom": 43, "counts_as_the_interface": false, "energy_eV": {"r2SCAN": 0.38, "HSE06": 0.4}}, {"relaxed_in": "r2SCAN", "place": "the fifth atomic layer of Si", "sort": "in place of Si", "height_over_the_boundary_A": -8.9, "neighbours": "4 Si at 2.53 to 2.56 Å", "replaces_atom": 25, "counts_as_the_interface": false, "energy_eV": {"r2SCAN": 0.35}}, {"relaxed_in": "r2SCAN", "place": "the second atomic layer of Si", "sort": "in place of Si", "height_over_the_boundary_A": -3.2, "neighbours": "4 Si at 2.53 to 2.60 Å", "replaces_atom": 7, "counts_as_the_interface": true, "energy_eV": {"r2SCAN": 0.17}, "potential_step_eV": {"r2SCAN": 0.22}}, {"relaxed_in": "r2SCAN", "place": "the second atomic layer of Si", "sort": "in place of Si", "height_over_the_boundary_A": -3.1, "neighbours": "4 Si at 2.54 to 2.64 Å", "replaces_atom": 8, "counts_as_the_interface": true, "energy_eV": {"r2SCAN": 0.09, "HSE06": 0.08}, "potential_step_eV": {"r2SCAN": 0.19, "HSE06": 0.13}}, {"relaxed_in": "r2SCAN", "place": "the second atomic layer of Si", "sort": "in place of Si", "height_over_the_boundary_A": -3.0, "neighbours": "4 Si at 2.57 to 2.60 Å", "replaces_atom": 11, "counts_as_the_interface": true, "energy_eV": {"r2SCAN": 0.0, "HSE06": 0.0}, "potential_step_eV": {"r2SCAN": 0.19, "HSE06": 0.13}}, {"relaxed_in": "r2SCAN", "place": "the first atomic layer of Si", "sort": "in place of Si", "height_over_the_boundary_A": -1.1, "neighbours": "1 O at 2.06 Å and 3 Si at 2.59 to 2.62 Å", "replaces_atom": 115, "counts_as_the_interface": true, "energy_eV": {"r2SCAN": 0.23}, "potential_step_eV": {"r2SCAN": 0.4}}, {"relaxed_in": "r2SCAN", "place": "the second atomic layer of Si", "sort": "in place of Si", "height_over_the_boundary_A": -1.0, "neighbours": "4 Si at 2.55 to 2.63 Å", "replaces_atom": 113, "counts_as_the_interface": true, "energy_eV": {"r2SCAN": 0.19}, "potential_step_eV": {"r2SCAN": 0.05}}, {"relaxed_in": "r2SCAN", "place": "the interior of SiO₂", "sort": "in place of Si", "height_over_the_boundary_A": 6.3, "neighbours": "4 O at 1.98 to 2.03 Å", "replaces_atom": 109, "moment_muB": {"r2SCAN": 0.4}, "counts_as_the_interface": false, "energy_eV": {"r2SCAN": 5.91}, "raises_the_upper_ends_levels_against_the_lowers_by_eV": {"r2SCAN": 2.86}}, {"relaxed_in": "r2SCAN", "place": "the interior of SiO₂", "sort": "in place of Si", "height_over_the_boundary_A": 8.1, "neighbours": "4 O at 1.99 to 2.07 Å", "replaces_atom": 122, "largest_move_of_another_atom_A": 0.7, "moment_muB": {"r2SCAN": 0.6}, "counts_as_the_interface": false, "energy_eV": {"r2SCAN": 5.83}, "raises_the_upper_ends_levels_against_the_lowers_by_eV": {"r2SCAN": 2.4}}, {"relaxed_in": "r2SCAN", "place": "the interior of SiO₂", "sort": "as an interstitial", "height_over_the_boundary_A": 10.7, "neighbours": "6 O at 2.78 to 3.30 Å", "moment_muB": {"r2SCAN": 0.8}, "counts_as_the_interface": false, "energy_eV": {"r2SCAN": 1.13}, "raises_the_upper_ends_levels_against_the_lowers_by_eV": {"r2SCAN": -1.81}}], "change_in_an_electrons_potential_energy": {"about": "In r²SCAN, with the dopant on that lowest site: the median over the other atoms in slices of 4 Å, against the deep atoms of Si.", "height_over_the_boundary_A": [-29, -25, -21, -18, -14, -10, -6, -2, 2, 6, 10, 14], "eV": [-0.01, -0.01, 0.0, 0.01, 0.03, 0.07, 0.14, 0.17, 0.17, 0.19, 0.19, 0.19]}, "why_null": ["For r²SCAN's segregation energy from SiO₂, HSE06's segregation energy from SiO₂, r²SCAN's partition energy, HSE06's partition energy and the lower density's energy from SiO₂: inside SiO₂ the dopant trades charge with Si, so that its energy there is largely that of charging the slab, and depends on its depth."], "structures": {"about": "Cartesian positions in Å, both relaxed in r²SCAN. The doped one has the lowest site at the interface, and began from PET-MAD's relaxed structure. Atoms count from 1.", "cell": [[6.668, 0.0, 0.0], [0.0, 9.4299, 0.0], [0.0, 0.0, 60.9979]], "boundary_z": 37.82, "held_atoms": [91, 92, 93, 94, 95, 96, 97, 98, 99, 100, 101, 102, 118, 120, 124, 126, 127, 128, 129, 130, 133, 145, 156, 165], "clean": ["Si 0.567 1.468 48.106", "Si 3.583 3.421 53.250", "Si 2.363 8.650 47.657", "Si 4.360 9.141 45.310", "Si 5.279 6.269 39.639", "Si 2.171 5.567 36.552", "Si 3.274 2.391 34.633", "Si 5.557 3.110 34.696", "Si 3.353 0.015 34.574", "Si 1.094 6.248 34.591", "Si 5.528 5.514 34.767", "Si 1.155 8.598 34.629", "Si 2.209 3.135 32.686", "Si 4.441 6.265 32.781", "Si 4.466 8.627 32.688", "Si 2.220 5.480 32.687", "Si 0.011 0.001 32.736", "Si 6.649 2.363 32.731", "Si 5.549 5.493 30.831", "Si 5.548 3.136 30.798", "Si 1.115 8.644 30.801", "Si 1.103 6.286 30.785", "Si 3.342 9.411 30.773", "Si 3.331 2.338 30.779", "Si 4.442 6.275 28.891", "Si 4.449 8.631 28.855", "Si 0.001 9.424 28.873", "Si 2.218 3.134 28.862", "Si 2.218 5.494 28.866", "Si 6.663 2.351 28.872", "Si 3.331 2.349 26.940", "Si 5.553 3.135 26.946", "Si 3.334 9.421 26.936", "Si 1.108 6.279 26.943", "Si 5.553 5.492 26.959", "Si 1.111 8.637 26.946", "Si 2.220 3.136 25.016", "Si 4.443 6.279 25.029", "Si 4.444 8.636 25.014", "Si 2.220 5.494 25.019", "Si 6.666 9.423 25.021", "Si 6.665 2.350 25.020", "Si 5.554 5.494 23.101", "Si 5.554 3.136 23.095", "Si 1.110 8.638 23.095", "Si 1.109 6.280 23.094", "Si 3.332 9.423 23.091", "Si 3.332 2.350 23.093", "Si 4.443 6.280 21.173", "Si 4.444 8.638 21.168", "Si 6.666 9.424 21.170", "Si 2.221 3.137 21.169", "Si 2.220 5.495 21.170", "Si 6.666 2.352 21.170", "Si 3.332 2.352 19.244", "Si 5.555 3.138 19.245", "Si 3.332 9.424 19.244", "Si 1.109 6.282 19.245", "Si 5.555 5.495 19.247", "Si 1.110 8.639 19.245", "Si 2.221 3.139 17.319", "Si 4.444 6.282 17.321", "Si 4.444 8.639 17.319", "Si 2.221 5.496 17.320", "Si 6.666 9.426 17.320", "Si 6.666 2.353 17.320", "Si 5.555 5.497 15.396", "Si 5.555 3.140 15.395", "Si 1.110 8.640 15.395", "Si 1.110 6.283 15.395", "Si 3.333 9.426 15.395", "Si 3.333 2.354 15.395", "Si 4.444 6.284 13.471", "Si 4.444 8.641 13.470", "Si 6.667 9.427 13.471", "Si 2.222 3.140 13.470", "Si 2.222 5.498 13.471", "Si 6.667 2.355 13.471", "Si 3.334 2.355 11.547", "Si 5.555 3.142 11.547", "Si 3.333 9.428 11.547", "Si 1.110 6.285 11.547", "Si 5.556 5.499 11.547", "Si 1.111 8.642 11.547", "Si 2.221 3.143 9.626", "Si 4.444 6.286 9.626", "Si 4.446 8.642 9.626", "Si 2.223 5.499 9.626", "Si 6.666 9.430 9.626", "Si 0.001 2.356 9.626", "Si 5.557 5.501 7.713", "Si 5.557 3.143 7.713", "Si 1.111 8.644 7.713", "Si 1.111 6.287 7.713", "Si 3.334 0.000 7.713", "Si 3.334 2.357 7.713", "H 4.857 5.996 6.500", "H 6.257 2.648 6.500", "H 0.411 9.139 6.500", "H 1.811 5.792 6.500", "H 4.034 8.935 6.500", "H 2.634 2.852 6.500", "Si 6.418 1.852 45.154", "Si 0.259 4.402 48.715", "Si 2.346 7.737 43.420", "Si 0.923 7.784 38.429", "Si 4.346 6.399 36.691", "Si 4.501 8.812 36.525", "Si 3.590 4.908 43.981", "Si 5.688 4.008 41.790", "Si 1.596 2.778 43.025", "Si 2.206 3.159 36.647", "Si 0.143 9.240 36.651", "Si 5.937 0.711 50.585", "Si 6.625 2.201 36.651", "Si 3.734 1.757 40.960", "Si 3.093 8.274 40.574", "Si 1.174 1.818 52.686", "Si 0.315 7.496 45.558", "Si 0.372 7.428 51.647", "Si 2.491 6.385 49.655", "Si 5.752 4.823 45.959", "Si 5.042 5.104 50.980", "Si 3.822 0.589 52.675", "Si 3.871 2.070 37.960", "H 0.418 1.732 53.941", "H 3.541 4.177 54.505", "H 4.339 8.832 53.365", "H 0.593 7.793 53.045", "O 2.201 0.548 52.576", "O 5.015 1.116 44.850", "O 0.981 3.002 48.362", "O 2.069 3.185 52.666", "O 5.935 1.126 49.021", "O 5.844 4.786 47.569", "O 6.095 4.271 50.087", "O 3.858 0.455 37.638", "O 2.616 3.622 43.957", "O 5.730 4.968 40.485", "O 2.706 6.184 43.600", "O 0.297 1.226 46.535", "O 1.432 5.500 48.815", "O 6.576 8.674 50.731", "O 1.759 0.462 48.503", "O 5.826 6.357 51.617", "O 5.037 2.548 41.501", "O 6.431 7.404 39.507", "O 0.169 1.768 51.427", "O 3.801 5.553 50.061", "O 0.154 5.900 45.423", "O 2.452 1.995 41.908", "O 3.427 9.274 46.617", "O 2.141 8.436 39.276", "O 6.182 3.418 45.329", "O 4.240 5.125 45.458", "O 4.500 4.187 52.180", "O 5.511 8.101 45.724", "O 1.756 6.862 51.020", "O 5.438 2.569 37.777", "O 0.974 8.060 44.201", "O 3.535 8.634 44.030", "O 4.030 6.973 40.387", "O 2.147 8.062 41.863", "O 1.219 7.853 46.839", "O 4.214 1.937 53.514", "O 4.800 4.745 42.921", "O 0.532 3.767 42.305", "O 4.002 0.166 40.816", "O 3.408 2.334 39.487", "O 2.989 7.616 48.728", "O 1.357 6.344 37.779", "O 4.891 5.794 38.137", "O 4.431 0.701 51.171", "O 0.819 1.691 43.951"], "doped": ["Si 0.560 1.469 48.099", "Si 3.583 3.421 53.251", "Si 2.352 8.647 47.641", "Si 4.349 9.135 45.288", "Si 5.264 6.303 39.723", "Si 2.136 5.570 36.511", "Si 3.287 2.361 34.540", "Si 5.610 2.919 34.592", "Si 3.364 -0.024 34.504", "Si 1.285 6.284 34.470", "In 5.488 5.506 34.758", "Si 1.128 8.605 34.552", "Si 2.237 3.120 32.577", "Si 4.458 6.291 32.529", "Si 4.446 8.635 32.557", "Si 2.257 5.478 32.527", "Si 0.022 -0.040 32.604", "Si 6.675 2.313 32.598", "Si 5.566 5.486 30.634", "Si 5.565 3.128 30.672", "Si 1.129 8.616 30.668", "Si 1.113 6.265 30.626", "Si 3.343 9.428 30.641", "Si 3.340 2.346 30.647", "Si 4.458 6.269 28.710", "Si 4.458 8.626 28.727", "Si 0.012 9.415 28.744", "Si 2.229 3.133 28.725", "Si 2.237 5.486 28.713", "Si 6.675 2.343 28.743", "Si 3.343 2.342 26.805", "Si 5.567 3.127 26.811", "Si 3.345 9.415 26.804", "Si 1.119 6.276 26.796", "Si 5.568 5.484 26.792", "Si 1.121 8.632 26.813", "Si 2.232 3.130 24.881", "Si 4.455 6.274 24.871", "Si 4.456 8.630 24.880", "Si 2.233 5.488 24.875", "Si 6.678 9.418 24.885", "Si 6.677 2.344 24.885", "Si 5.566 5.488 22.950", "Si 5.565 3.131 22.958", "Si 1.120 8.633 22.959", "Si 1.120 6.275 22.952", "Si 3.343 9.419 22.956", "Si 3.342 2.346 22.956", "Si 4.453 6.277 21.028", "Si 4.453 8.634 21.031", "Si 6.676 9.420 21.034", "Si 2.230 3.133 21.032", "Si 2.230 5.490 21.029", "Si 6.675 2.347 21.033", "Si 3.340 2.349 19.107", "Si 5.564 3.134 19.108", "Si 3.341 9.421 19.107", "Si 1.118 6.278 19.106", "Si 5.563 5.492 19.104", "Si 1.118 8.635 19.108", "Si 2.228 3.136 17.183", "Si 4.451 6.279 17.181", "Si 4.451 8.637 17.182", "Si 2.228 5.493 17.181", "Si 6.674 9.422 17.184", "Si 6.673 2.350 17.183", "Si 5.561 5.495 15.257", "Si 5.561 3.137 15.259", "Si 1.116 8.638 15.259", "Si 1.116 6.281 15.258", "Si 3.339 9.424 15.259", "Si 3.338 2.351 15.258", "Si 4.449 6.282 13.334", "Si 4.449 8.640 13.334", "Si 6.672 9.426 13.335", "Si 2.226 3.139 13.335", "Si 2.226 5.496 13.334", "Si 6.671 2.353 13.334", "Si 3.337 2.354 11.412", "Si 5.558 3.141 11.412", "Si 3.336 9.427 11.412", "Si 1.113 6.284 11.412", "Si 5.559 5.497 11.411", "Si 1.114 8.641 11.412", "Si 2.222 3.143 9.492", "Si 4.445 6.286 9.492", "Si 4.447 8.642 9.491", "Si 2.225 5.498 9.491", "Si 6.668 9.429 9.492", "Si 0.002 2.355 9.492", "Si 5.557 5.501 7.579", "Si 5.557 3.143 7.579", "Si 1.111 8.644 7.579", "Si 1.111 6.287 7.579", "Si 3.334 0.000 7.579", "Si 3.334 2.357 7.579", "H 4.857 5.996 6.366", "H 6.257 2.648 6.366", "H 0.411 9.139 6.366", "H 1.811 5.792 6.366", "H 4.034 8.935 6.366", "H 2.634 2.852 6.366", "Si 6.412 1.850 45.141", "Si 0.251 4.403 48.705", "Si 2.324 7.751 43.399", "Si 0.908 7.715 38.394", "Si 4.273 6.461 36.807", "Si 4.448 8.826 36.529", "Si 3.572 4.923 43.973", "Si 5.679 4.010 41.798", "Si 1.592 2.787 43.021", "Si 2.216 3.155 36.543", "Si 0.130 9.182 36.621", "Si 5.937 0.713 50.586", "Si 6.635 2.139 36.580", "Si 3.711 1.804 40.906", "Si 3.077 8.276 40.576", "Si 1.174 1.818 52.686", "Si 0.301 7.492 45.548", "Si 0.372 7.428 51.647", "Si 2.485 6.387 49.648", "Si 5.740 4.823 45.944", "Si 5.038 5.106 50.978", "Si 3.822 0.589 52.675", "Si 3.878 2.129 37.902", "H 0.418 1.732 53.941", "H 3.541 4.177 54.505", "H 4.339 8.833 53.365", "H 0.593 7.793 53.045", "O 2.201 0.548 52.576", "O 5.015 1.105 44.828", "O 0.974 3.003 48.355", "O 2.069 3.185 52.666", "O 5.934 1.125 49.021", "O 5.840 4.784 47.554", "O 6.085 4.275 50.076", "O 3.823 0.515 37.596", "O 2.606 3.630 43.959", "O 5.757 4.984 40.510", "O 2.691 6.195 43.564", "O 0.281 1.231 46.529", "O 1.425 5.499 48.811", "O 6.575 8.676 50.735", "O 1.756 0.463 48.486", "O 5.826 6.357 51.617", "O 5.026 2.558 41.473", "O 6.426 7.415 39.505", "O 0.169 1.771 51.426", "O 3.797 5.559 50.061", "O 0.148 5.895 45.409", "O 2.437 2.043 41.866", "O 3.410 9.266 46.593", "O 2.192 8.276 39.217", "O 6.158 3.415 45.309", "O 4.228 5.144 45.447", "O 4.500 4.187 52.180", "O 5.493 8.089 45.706", "O 1.754 6.866 51.014", "O 5.455 2.585 37.688", "O 0.961 8.065 44.196", "O 3.523 8.639 44.004", "O 4.085 7.017 40.563", "O 2.098 8.114 41.849", "O 1.199 7.853 46.833", "O 4.214 1.937 53.514", "O 4.782 4.743 42.919", "O 0.513 3.769 42.326", "O 3.936 0.211 40.738", "O 3.426 2.411 39.432", "O 2.980 7.615 48.712", "O 1.205 6.255 37.709", "O 4.736 5.845 38.270", "O 4.431 0.703 51.171", "O 0.828 1.690 43.947"]}, "notes_on_the_results": {"warnings": ["The doped cell has a partly filled band. So its step includes the band bending in Si by any carriers that balance the dopant's charge, and isn't a change in the band offset."]}, "run_times": ["r²SCAN relaxation in our DFT code, 46 runs (174 to 348 atoms): 93 to 1,865 s each on 16 vCPUs (AMD EPYC, Intel Xeon).", "search of the dopant's sites with the learned potential PET-MAD (174 atoms): 549 s on 16 vCPUs (Intel Xeon).", "r²SCAN single point in our DFT code, 27 runs (2 to 348 atoms): 4 to 405 s each on 16 vCPUs (AMD EPYC).", "r²SCAN single point in our DFT code, 3 runs (174 to 175 atoms): 460 to 833 s each on 32 vCPUs (AMD EPYC).", "HSE06 single point in our DFT code, 4 runs (174 atoms): 162 to 211 s each on 32 vCPUs (AMD EPYC).", "HSE06 single point in our DFT code, 4 runs (174 atoms): 115 to 159 s each on 16 vCPUs (AMD EPYC).", "r²SCAN band edges of a bulk crystal in our DFT code, 2 runs (2 atoms): 4 to 5 s each on 16 vCPUs (AMD EPYC).", "HSE06 band edges of a bulk crystal in our DFT code (2 atoms): 6 s on 16 vCPUs (AMD EPYC)."]}